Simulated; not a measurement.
{"film": "amorphous Sn–Zn oxide (Sn:Zn = 2:1)", "defect": "an oxygen vacancy", "series": "Oxygen vacancies in amorphous Sn–Zn oxide (Sn:Zn = 2:1), from site to site", "method": "Plane-wave PAW DFT in our DFT code, at the one k-point (¼, ¼, ¼) and at the film's own fixed lattice. r²SCAN found the structures, with the middle of a smooth cutoff at 330 eV in the searches and then at 540 eV. HSE06, DD-PBE0 and HISS are single points at those structures, at 510 eV. DD-PBE0 has 1/ε∞ = 0.261 of exact exchange, by the film's calculated ε∞, and HISS is a double range-separated hybrid. An even number of electrons was relaxed without spin, and then tested for a lower magnetic state in r²SCAN, but in the hybrids only at saddles with a narrow gap. \"HSE06, relaxed\" is no single point, but has each structure converged again in HSE06. At each charge DFT relaxed starting structures about the site, and for a full shell that stayed there a learned potential proposed more. The lowest form at the site was taken, which needn't be the lowest in the cell. Where hops were searched, it then settled, step by step, into any lower minimum that it reaches with its electrons kept, either over less than 0.2 eV or, if that minimum is no hop away, by a way no higher than its lowest hop. Values are for the settled form unless they say otherwise. A vacancy lies at that O site of the perfect film which is left over when all O are matched to those by the least movement, so it can move while trapped electrons stay on some of the same metals. An ionised one often settles at another site, and its main level then includes that move. Annealing, which wasn't done, would let an ionised one find lower sites and the glass close up further about it, and so raise its levels. Where no other start held two electrons, some moved metals or an O by 1 to 3 Å to make room for them, and how fast such a form arises is unknown. A formation energy has the Fermi level at the conduction edge, counts O from ½O₂ and H from ½H₂ at rest, and has Kumagai and Oba's correction for a charge's images. A level (q/q′) is the Fermi level at which those charges tie. Levels are counted from the same method's conduction edge in the perfect cell, with its atoms at rest, so a negative one is in the gap and a positive one in the band. That edge is at Γ, from a 2×2×2 mesh. Electrons that spread over more than a quarter of the atoms are the band's, and give no value. Atoms' shares and charges, lengths and harmonic wavenumbers are r²SCAN's. A free energy adds the ideal gas and three modes for each atom that comes or goes, and no other change in the film's vibrations or edges. To see whether the glass itself had relaxed, each full shell's form was undone, with any missing O put back in the best of up to 25 holes. A form one hop away wasn't, and may include such a gain. It's the end of one of the lowest few hops, and others may end lower. A metal counts as bonded to O and to H within 2.6 and 2.35 Å for Sn and 2.5 and 2.25 Å for Zn. A bond to O is broken or made if it passes that by 0.15 Å on both sides. Coordinates are in Å from the O, the vacant site, the H or the middle of two H.", "film's_making": "The film is modelled by 6 cubic and periodic cells of 152 atoms, with no surface and no hydrogen of their own. They're fully oxidised (Sn at +4, Zn at +2), so no cation dopes them, and they have no carriers. A learned potential cooled each from a melt, at 30 K/ps from 1,900 to 700 K, at no pressure. Its cations began mixed at random, and cells so small can't show whether they would separate. r²SCAN relaxed the cells to zero pressure, though a cube keeps a shear stress, mostly of 1 to 2 GPa, and aged them: it put a vacancy (neutral, and +2) or a proton at each O, or a hydride beside each metal atom, relaxed, undid that and relaxed again, and kept forms that were over 0.04 eV lower with no O–O or metal–metal bond. A wider search can still find lower ones. A sputtered or ALD film isn't made so, and its structure may differ.", "known_errors": "A random sample of defects was repeated, across some tens of amorphous oxides of In or Sn with various other cations. At the same structures, 34 r²SCAN levels differed in VASP by 0.03 eV, and 70 formation energies by 0.05 (root mean squares; 2 and 4% of the gap). From each method's conduction edge, 136 levels lay on average 0.53 eV higher in r²SCAN than in the RPA with G₀W₀'s edge, and 0.38 higher in HSE06 (20 and 14% of G₀W₀'s gap). DD-PBE0's and HISS's differed from the RPA's by 2 and 4% of it (root mean squares), though their gaps are 19 and 23% wider. None of those was a one-electron level, or that of a hydroxyl's own search. The following tests are of the same methods in amorphous In–Ga–Zn oxides, and not in this film. At 34 sites r²SCAN's search was repeated with twice the effort and another seed. Of their 60 forms, 49 kept their energy within 0.05 eV. Seven came out lower, by up to 0.4 eV (about 30% of r²SCAN's gap), and four higher, by up to 0.75. Forms in five compositions were relaxed again in cells eight times as large, in r²SCAN at the lower cutoff and with no new search. Some bare vacancies then gave their electrons to the band, and fell by 0.4 to 1.5 eV (30% of r²SCAN's gap or more), so the small cell can hold forms that a film wouldn't. They were all three neutral ones whose filled level lay within 0.3 eV of the conduction edge, three of 13 from there to 0.7, and seven of nine at +1 within 0.6, but none of 13 deeper forms. With electrons kept at the defect, 39 levels moved by 0.05 eV (root mean square; 4% of that gap), and 81 formation energies by 0.06, but 20 others, in which more than five atoms move over 0.5 Å, by 0.18 (15%). Where the ionised vacancy barely stays at its site, how far it settles depends on the search. ", "lab_check": "Nothing that this method gives for defects in this film has been checked against measurements. Against six measured amorphous oxides with Sn or Mg, HSE06's gaps were on average 31% too narrow, and HISS's and DD-PBE0's 12 and 15% off (root mean squares). What follows is of the same method in oxides of In, Ga and Zn alone. We found no measured thermodynamic level or formation energy of this defect in an amorphous film, so those and their trends with composition are unchecked. In crystalline ZnO, each method makes the vacancy deep, with no stable +1 charge, as is observed. Its filled level's depth there was 32% (1.0 eV) less than its absorption peak's energy in HSE06, which misses our bar of 0.8 eV, and 9 to 11% less in DD-PBE0 and HISS. With no bar set, 53 neutral vacancies' filled levels in amorphous InGaZnO₄ were compared with the mean optical depths of states in two sorts of transistor, which were put down to vacancies only by comparison with DFT. On average HSE06's were 17 and 31% too shallow, DD-PBE0's 36 and 13% too deep, and HISS's within 15%. HSE06's gap of amorphous InGaZnO₄ is 21% under measured ones, and DD-PBE0's and HISS's are 8 to 9% over.", "cell": {"atoms": "Sn38 Zn19 O95", "side_Å": 12.4, "film's_density_g/cm³": 6.33}, "site": "cell 5, site 150 (Sn3), an O that was chosen at random, apart from its cell's others", "that_O_in_the_perfect_film": {"its_metals_(and_how_many_O_each_has)": "Sn at 2.03 Å (6 O), Sn at 2.10 Å (6 O), Sn at 2.20 Å (7 O)", "Bader_charge_e": -1.28, "electron's_potential_energy_over_the_mean_at_O_eV": 0.12, "atoms_within_3.5_Å_xyz": "O 0.00 0.00 0.00; Sn 0.52 -1.57 -1.19; Sn 0.84 1.92 -0.16; Sn -0.39 -0.22 2.16; O 0.26 1.85 1.83; O 1.58 -0.87 1.95; O -2.25 -0.85 1.29; O 1.97 1.21 -1.66; O -1.45 -2.07 -1.43; O -0.76 2.89 -0.83; O 2.77 1.30 0.74; O 0.54 -3.12 0.21; O 2.56 -1.57 -1.07; O 0.65 -0.71 -3.11"}, "cell's_gap_eV": {"r²SCAN": 1.01, "HSE06": 2.07, "DD-PBE0": 2.88, "HISS": 3.04, "HSE06, relaxed": 2.13}, "calculated_static_permittivity_in_the_correction": 14.4, "charges": [{"charge": "+2", "starting_structures": "27, of which 2 went to another place or bonding", "film's_change": {"furthest_move": "O by 1.44 Å", "move_over_0.5_Å": "3 O", "bonds_broken": "1 Sn–O and 1 Zn–O", "bonds_made": "1 Sn–O and 1 Zn–O"}, "atoms_within_3.5_Å_xyz": "O -0.93 -0.93 -0.72; O 1.23 -0.77 1.61; Sn 0.70 -1.73 -1.34; Sn 0.90 2.13 -0.18; O 0.13 1.72 1.66; Sn -0.57 -0.23 2.37; O 1.73 0.94 -1.57; O -2.35 -0.93 1.45; O -0.80 2.87 -0.83; O 2.77 1.35 0.71; Sn -2.59 -1.97 -0.31; O 0.65 -3.21 0.14; O 2.69 -1.69 -1.18; O 0.76 -0.88 -3.25", "formation_energy_eV": {"r²SCAN": 2.5, "HSE06": 2.59, "DD-PBE0": 3.32, "HISS": 3.66, "HSE06, relaxed": 2.69}, "of_which_the_images'_correction_in_r²SCAN_eV": 0.31, "a_lower_form_one_hop_away": {"hop": "the vacancy moves", "barrier_in_r²SCAN_eV": 0.85, "formation_energy_eV": {"r²SCAN": 1.56, "HSE06": 1.77, "DD-PBE0": 2.5, "HISS": 2.94, "HSE06, relaxed": 1.87}}}, {"charge": "+1", "starting_structures": "4, of which 4 gave electrons to the conduction band", "no_form": "r²SCAN found none here, and the hybrids weren't tried."}, {"charge": "0", "starting_structures": "31, of which 7 gave electrons to the conduction band", "trapped_electrons": {"of_the_highest_filled_level": "Sn with 5 O has 30% (and gains 0.88 e)"}, "film's_change": {"furthest_move": "Zn by 0.83 Å", "move_over_0.5_Å": "2 Zn", "bonds_broken": "2 Zn–O", "bonds_made": "1 Sn–O and 2 Zn–O"}, "atoms_within_3.5_Å_xyz": "Sn 0.52 -1.45 -1.14; Sn 0.92 2.07 -0.16; O 1.27 -0.76 1.73; O 0.14 1.74 1.71; O -2.11 -0.57 1.15; Sn -0.54 -0.22 2.46; O 1.91 1.18 -1.63; O -1.49 -2.13 -1.35; O -0.75 2.90 -0.83; O 2.80 1.30 0.73; O 0.67 -0.70 -3.20; O 0.71 -3.28 0.21; O 2.82 -1.62 -1.27", "trapped_electrons'_Kohn–Sham_level_eV": {"r²SCAN": -0.03, "HSE06": -0.4, "DD-PBE0": -1.09, "HISS": -0.75, "HSE06, relaxed": -0.73}, "formation_energy_eV": {"r²SCAN": 3.25, "HSE06": 3.11, "DD-PBE0": 3.17, "HISS": 3.69, "HSE06, relaxed": 3.06}, "a_lower_form_one_hop_away": {"hop": "the vacancy moves", "barrier_in_r²SCAN_eV": 2.34, "formation_energy_eV": {"r²SCAN": 3.04, "HSE06": 2.92, "DD-PBE0": 2.96, "HISS": 3.42, "HSE06, relaxed": 2.9}}}], "level_(+2/0)_from_the_conduction_edge_eV": {"r²SCAN": 0.37, "HSE06": 0.26, "DD-PBE0": -0.08, "HISS": 0.01, "HSE06, relaxed": 0.18}, "that_level_with_the_lower_forms_one_hop_away_eV": {"r²SCAN": 0.74, "HSE06": 0.57, "DD-PBE0": 0.23, "HISS": 0.24, "HSE06, relaxed": 0.52}, "stable_charge_at_the_conduction_edge,_before_any_hop": {"r²SCAN": "+2", "HSE06": "+2", "DD-PBE0": "0", "HISS": "+2", "HSE06, relaxed": "+2"}, "those_methods_agree_on_it": false, "notes": ["At charge 0, in r²SCAN, the highest filled level lies over the conduction edge or within 0.3 eV of it, so in a larger cell the band may take its electrons.", "At charge 0, r²SCAN's search found a way under 0.2 eV high on which it gives electrons to the conduction band.", "In DD-PBE0, the other charge is the stable one after that hop."], "note_on_the_runs": "A run of rough relaxations has up to four, with the time of all and the steps of the longest.", "run_times": ["rough r²SCAN relaxations of a search, in our DFT code, 24 runs (151 to 152 atoms): 50 to 624 s each on 4 vCPUs (AMD EPYC, AMD EPYC 9755, Intel Xeon).", "relaxations with a learned potential, and not DFT, 2 runs (151 atoms): 6 s each on one shared H100.", "r²SCAN relaxation and single point, in our DFT code, 3 runs (151 to 152 atoms): 166 to 212 s each on 8 vCPUs (AMD EPYC 9755, Intel Xeon).", "single points in HSE06, DD-PBE0, HISS, with the search for lower states, in our DFT code, 3 runs (151 to 152 atoms): 36 to 48 s each on one H100.", "HSE06 relaxation and single point, in our DFT code, 3 runs (151 to 152 atoms): 22 to 25 s each on one H100.", "the molecule O₂ in each method, in our DFT code (2 atoms): 289 s on 8 vCPUs (AMD EPYC 9755).", "r²SCAN force constants by finite differences, in our DFT code (152 atoms): 254 s on 8 vCPUs (AMD EPYC 9755).", "single points in r²SCAN, HSE06, DD-PBE0, HISS, with the search for lower states, in our DFT code (152 atoms): 100 s on one H100.", "single points in HSE06, with the search for lower states, in our DFT code (152 atoms): 33 s on one H100."]}